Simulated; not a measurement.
{"formula": "Ag3BiO3", "space_group": "I4_1", "property": "point defect", "of": {"defect": "Pb on Bi's site", "site": ["Bi", "8b", 0.0994, 0.2716, 0.3777]}, "method": {"name": "r²SCAN supercell at one k-point, searched from several starting structures in PBEsol, relaxed in VASP, given its energies by single points in our DFT code, corrected for its size, and set against HSE06's band edges", "program": "VASP 6.6.1 for the supercells' structures, with our DFT code for their energies, our DFT code for the band edges and the permittivity, and pydefect 0.10.1 for the correction", "known_error": "Twenty-four acceptors' levels were 0.26 eV from measured ones on average, and mostly too deep; formation energies were 0.5 eV off for Schottky and Frenkel pairs, nearly all in halides, and a like calculation of neutral oxygen vacancies was 0.8 eV off. All those tests but the oxygen vacancies' had VASP's energies for the supercells, and not our DFT code's. The cells weren't relaxed again in our DFT code, which would usually change the energies only slightly."}, "notes": ["Charges from +1 to −1 were calculated, in a supercell of 112 atoms whose images lie 11.0 Å apart. There, at one mean-value k-point, away from Γ, VASP relaxed nine defect structures with PBEsol, and then, with r²SCAN, the best at each charge that the defect held. A relaxation stops, often at its first step in the second functional, once it is predicted to gain under 4 meV more in the first or 8 meV in the second, and that gain is counted. One that runs out of steps may have up to 50 meV left. The size correction (after Kumagai and Oba) uses a static permittivity of 15.0 to 17.0 by axis. Of two sites it is on the one that is lowest at a charge of −1, by 0.05 eV in PBEsol. Its other charges were started only there, and on another site its levels may differ.", "Spin–orbit coupling is left out, and could move a level in the 6p shell of Pb by half an eV or more, though hardly one in its 6s shell.", "Only the nearest neighbours are listed, so longer bonds may be left out. In such a compound of Bi, HSE06's gap may be too wide as well as too narrow, and the levels' depths err with it. The edges' error also passes into the formation energies of charged states, and of those with a shallow or localised carrier.", "The remaining notes are on the crystal's structure and ground state.", "r²SCAN puts Cu's and Ag's filled d levels too high, so such a compound's gap is typically 0.8 to 1.5 eV too narrow, and can close."], "caution": "Some of these results are doubtful; see the notes after them.", "structure": {"cell": {"a": 14.276, "c": 8.783}, "sites": [["Ag", "8b", 0.0001, 0.2295, 0], ["Ag", "8b", 0.0263, 0.5886, 0.1168], ["Ag", "8b", 0.054, 0.4095, 0.7849], ["Ag", "8b", 0.0595, 0.9169, 0.2253], ["Ag", "8b", 0.1449, 0.1965, 0.7666], ["Ag", "8b", 0.1492, 0.7158, 0.2464], ["Bi", "8b", 0.0986, 0.7783, 0.6299], ["Bi", "8b", 0.0994, 0.2716, 0.3777], ["O", "8b", 0.0376, 0.9075, 0.6637], ["O", "8b", 0.0354, 0.3994, 0.3377], ["O", "8b", 0.0443, 0.2822, 0.6525], ["O", "8b", 0.0429, 0.7945, 0.3617], ["O", "8b", 0.1254, 0.245, 0.1317], ["O", "8b", 0.1277, 0.7558, 0.8762]], "relaxed_in": "r²SCAN", "starting_structure": "a measured one from the Crystallography Open Database"}, "values": {"host_band_gap_eV": 2.62, "stable_charges": [0, -1], "further_charges_may_be_stable": true, "transition_levels": [{"charges": "0/-1", "above_valence_band_eV": null, "below_conduction_band_eV": null}], "formation_energy_with_fermi_level_at_valence_band_top_eV": {"0": null, "-1": 1.47}, "formation_energy_with_fermi_level_in_mid_gap_eV": 0.16, "growth_for_these_energies": {"chemical_potentials_from_elements_at_0_K_eV": {"Pb": -2.19, "Bi": -2.45}, "in_equilibrium_with": ["solid Bi₂O₃ from the Materials Project", "solid Ag₅BiO₄ from the Materials Project", "solid Ag₃O from the Materials Project", "solid Ag₅Pb₂O₆ from the Materials Project"]}}, "ground_state": {"method": "r²SCAN", "program": "our DFT code", "energy_above_hull_meV_per_atom": 3, "magnetic_order": "none"}, "notes_on_the_results": {"notes": ["Aligned by the mean electrostatic potential, HSE06's valence-band top lies 0.59 eV below r²SCAN's, and its conduction-band bottom 0.18 eV above r²SCAN's, whose gap is 1.85 eV with the supercell's settings. These values leave out spin–orbit coupling, which narrows the ground state's gap by 0.08 eV. Unless it is said below, a deep level stays put while those edges move, so its depth changes by that edge's shift.", "The formation energies and levels are from single points in our DFT code with r²SCAN, at the same k-point, on the structures that VASP relaxed: the perfect cell's and the defect's at charges of +1, 0 and −1. The elements' energies are our DFT code's too, as the chemical potentials are. The structures, the spins, the orbitals that decide which states count, the trapped hole's binding and the band masses are VASP's. So are r²SCAN's own gap and band edges above.", "The level (0/−1) isn't settled: at a charge of 0, the search for a trapped hole found only one that has at most a quarter of its orbital on any one atom, and whose depth this method can't give. Such a carrier can still be a small polaron that one atom shares with its neighbours. By r²SCAN or r²SCAN+rVV10, with the self-interaction taken out, most that we examined had over two thirds of their orbital on seven atoms. It isn't known whether the defect can turn positive.", "At a charge of −1, it has 5 O at 2.17 to 2.65 Å, where Bi had 5 O at 2.07 to 2.55 Å.", "By these energies the crystal can't form from O₂ at 1000 K and 1 bar (−1.10 eV for O), so, of the growths that its competing phases allow, the one that needs the least of that gas is taken, whether or not it is the best. These energies put the crystal 3 meV per atom above its competing phases of other formulas, which is within the functional's error, so it is taken as level with them, which narrows the chemical potentials' range or fixes them.", "These further numbers aren't settled. A state at a charge of +1 isn't counted, since a carrier is too loosely held for this method to be trusted on its energy. A state at a charge of 0 isn't counted, since a carrier might trap itself more deeply. If they are counted, then by r²SCAN's own states, at +1, 0 and −1, (+1/0) lies 0.02 eV above the valence-band top, and (0/−1) lies 0.20 eV above the valence-band top. A carrier in a wide orbital is counted from its band edge there, and moves with it from r²SCAN to HSE06. The energy of a hole in a wide orbital depends on the cell. At its one k-point, the perfect crystal's highest filled level lies 0.01 eV below the valence-band top. At a charge of 0 the search for a trapped hole found one that is bound by 0.45 eV, but only 16% of it lies on its leading atom. The distortion that traps the hole costs 0.32 eV, so that its light would peak at 1.85 eV.", "These numbers aren't settled, and are only for information. With the Fermi level at the valence-band top, the formation energy came out at 1.32 eV or less at a charge of 0. A bound isn't a run's energy, but that of the next charge with a weakly bound carrier added.", "With the Fermi level less than 1.15 eV below the conduction-band bottom its energy is below zero, so it would form until it had pushed the Fermi level back."]}, "run_times": {"this_property": ["Our DFT code, HSE06 single point with band energies (56 atoms, 2×2×2 k-mesh, bands at 2 k-points): 8.8 min on 32 vCPUs (Intel Xeon).", "Our DFT code, r²SCAN single point with band energies (56 atoms, 24 k-points, bands at 4 k-points): 39 s on 16 vCPUs (Intel Xeon).", "Our DFT code, r²SCAN DFPT Γ-point phonons, permittivity and Born charges with their ground state (56 atoms, 3×3×3 k-mesh, further k-points of its own for the field's response): 21 min on 16 vCPUs (Intel Xeon).", "pydefect, finite-size charge corrections, 16 runs: 2 to 4 s each on 4 vCPUs (AMD EPYC), summing to 47 s.", "Our DFT code, r²SCAN single point, 4 runs (112 atoms, 1 k-point): from 2.6 min to 8.2 min (spin-polarised) on 4 vCPUs (Intel Xeon), summing to 19 min.", "Its runs, timed or not, include those on the perfect crystal, and any on an element, but not those behind its hull of competing phases."]}}